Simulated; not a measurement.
{"formula": "BiF3", "space_group": "Pnma", "property": "relaxed structure and formation energy", "method": {"name": "r²SCAN", "program": "dft", "known_error": "On oxides and halides in our tests, it missed measured formation enthalpies by 0.07 eV per atom and volumes by 1% on average. Its competing phases and elements may have used any of our builds. Put on one zero, their energies agreed within 0.13 meV per atom in nine of ten, but about one magnetic run in fifty ended in another state."}, "notes": ["A learned potential took the relaxation's first steps, and DFT finished it. No distortion of lower symmetry was looked for, except any that an order of spins or orbitals brings, so the crystal may be unstable against one.", "The values with spin–orbit coupling rest on a further run, with no atom moved. All the others leave it out. In our tests on four compounds of Pb, formation energies lay 0.12 eV per atom below measured enthalpies on average without the coupling, and 0.03 below with it.", "The hull is built from a list of measured and predicted phases of these elements, in the same method. Most of those were relaxed by a learned potential and then loosely by DFT, which in a few left the potential's cell as it was.", "Without spin–orbit coupling, which lowers free atoms of Tl, Pb, Bi and Po, the cohesive energy is too high.", "A label such as F1 counts that element's sites, in the structure's order.", "The formation energy is relative to rhombohedral Bi and F₂ molecules.", "The relaxed crystal is itself among the listed phases, one from the Materials Project.", "Without spin–orbit coupling, the gap in r²SCAN of a compound of Pb, Bi or Po can be far wider than the real one, as it is in PbTe and Bi₂Te₃.", "With spin–orbit coupling a gap in r²SCAN is usually too narrow, so it needn't be nearer the real one than the gap without."], "structure": {"cell": {"a": 6.554, "b": 7.05, "c": 4.814}, "sites": [["Bi", "4c", 0.1373, 0.25, 0.0358], ["F", "4c", 0.4633, 0.25, 0.8759], ["F", "8d", 0.1641, 0.5593, 0.8592]], "relaxed_in": "r²SCAN", "before_relaxation": {"source": "a calculated one from the Materials Project", "space_group": "Pnma", "cell": {"a": 6.548, "b": 7.068, "c": 4.675}, "sites": [["Bi", "4c", 0.1353, 0.25, 0.0438], ["F", "4c", 0.4701, 0.25, 0.8918], ["F", "8d", 0.1655, 0.5613, 0.8685]]}}, "values": {"formation_energy_eV_per_atom": -2.612, "energy_above_hull_meV_per_atom": 0, "cohesive_energy_eV_per_atom": 3.84, "band_gap_eV": 5.32, "gap_is_direct": false, "least_direct_gap_eV": 5.42, "density_g_per_cm3": 7.94, "volume_Å3_per_atom": 13.9, "magnetic_order": "none", "formation_energy_with_spin_orbit_eV_per_atom": -2.456, "band_gap_with_spin_orbit_eV": 4.22, "least_direct_gap_with_spin_orbit_eV": 4.28, "dimensions_of_bonding": 3, "is_polar": false, "nearest_neighbours_Å": {"Bi–F": 2.27}, "neighbours": {"Bi": "8 F at 2.27 to 2.44 Å", "F1": "2 Bi at 2.27 and 2.29 Å (140° apart)", "F2": "3 Bi (1 at 2.35, 1 at 2.43 and 1 at 2.44 Å)"}, "shortest_distances_of_other_pairs_Å": {"Bi–Bi": 3.87}, "lowest_mixture_of_other_formulas": [{"formula": "Bi2F7", "space_group": "P2_1/m", "share_of_atoms": 0.964, "formation_energy_eV_per_atom": -2.383, "structure_is_by_analogy": true}, {"formula": "Bi", "share_of_atoms": 0.036}], "energy_above_that_mixture_meV_per_atom": -314}, "measured": ["The measured enthalpy of formation is −2.331 eV per atom, by solution calorimetry, taken here to be of the form with space group Pnma (Cubicciotti, Journal of The Electrochemical Society, 1968).", "A measured enthalpy of formation is usually for about 298 K, and from the elements in their standard states. It includes zero-point motion and the heat that the compound and its elements take up from 0 K, which a calculated formation energy leaves out.", "Measured on BiF3 (phase not stated): cohesive energy 3.47 eV per atom (heats of formation).", "Measured on BiF3 (phase not stated): density 8.3 g/cm³.", "Measured on BiF3 (cubic D03 type, Fm-3m): density 8.73 g/cm³.", "Measured: formation enthalpy -899.6 kJ/mol (solution calorimetry).", "Measured on BiF3 (Fm-3m): volume 12.10 Å³/atom (295 K, diffraction).", "Measured on BiF3 (Fm-3m): volume 12.09 Å³/atom (295 K, diffraction)."], "notes_on_the_results": {"notes": ["Through its 8 F, Bi shares edges with 4 Bi, and corners with 6 Bi.", "Another structure of this formula, one built by analogy with a form of SbF₃, in space group Cmcm, lies 10 meV per atom above the crystal.", "No moments survive from a start with parallel spins.", "The band gap is indirect, from a point near k = (0.07, 0.25, 0) to a point near k = (0.28, 0, 0.35). The least direct gap lies at a point near k = (0.2, 0, 0.22). Here k is in the reciprocal axes of the conventional cell."]}, "run_times": {"relaxation_and_ground_state": ["r²SCAN single point, 3 runs (16 atoms): from 4 s (24 k-points) to 25 s (48 k-points, spin-polarised) on 4 vCPUs, summing to 46 s.", "r²SCAN relaxation (16 atoms, 48 k-points, 7 steps): 9 s on 4 vCPUs (AMD EPYC).", "r²SCAN single point with band energies (16 atoms, 48 k-points, bands at 73 k-points): 7 s on 16 vCPUs (AMD EPYC).", "r²SCAN single point with band energies, 3 runs (16 atoms, 48 k-points): from 5 s (bands at 15 k-points) to 25 s (bands at 44 k-points) on 4 vCPUs, summing to 37 s.", "r²SCAN+SOC single point with band energies, 2 runs (16 atoms, 24 k-points): 11 s (bands at 16 k-points) and 12 s (with a search for the band edges over many further k-points) on 16 vCPUs (AMD EPYC).", "Together these used 14 vCPU-minutes."]}}